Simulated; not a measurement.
{"formula": "K3FeF6", "space_group": "Fm-3m", "property": "relaxed structure and formation energy", "method": {"name": "r²SCAN+U (U = 2.5 eV on Fe)", "program": "dft", "known_error": "On oxides and halides with a U in our tests, it missed measured formation enthalpies by 0.03 eV per atom and volumes by 1% on average. Its competing phases and elements may have used one too. Put on one zero, their energies agreed within 0.13 meV per atom in nine of ten, but about one magnetic run in fifty ended in another state."}, "notes": ["A learned potential took the relaxation's first steps, and DFT finished it. No distortion of lower symmetry was looked for, except any that an order of spins or orbitals brings, so the crystal may be unstable against one.", "The hull is built from a list of measured and predicted phases of these elements, in the same method. Most of those were relaxed by a learned potential and then loosely by DFT, which in a few left the potential's cell as it was.", "The energies of the metals with a U, and of O₂, F₂ and Cl₂, each have a shift that is fitted to measured formation enthalpies.", "In our tests on fluorides of Cr and Co, the method favoured the metal's higher valence by about 0.2 eV per metal atom, which bears on the energy above the hull.", "A label such as K1 counts that element's sites, in the structure's order.", "The formation energy is relative to bcc K, Fe's fitted energy and F₂'s fitted energy.", "The relaxed crystal is itself among the listed phases, one from the Materials Project.", "Its gap is called direct or indirect in the zone of the magnetic cell, which is twice as large as the crystal's primitive cell and folds its bands.", "In our tests on five chlorides and bromides, the gap in r²SCAN with a U was up to 1.5 eV too narrow. We have tested no fluoride, whose gap may be several eV too narrow.", "r²SCAN+U can choose the wrong magnetic order, or give one to a crystal that really has none."], "caution": "Some of these results are doubtful; see the notes after them.", "structure": {"cell": {"a": 8.787}, "sites": [["K", "4a", 0, 0, 0], ["K", "8c", 0.25, 0.25, 0.25], ["Fe", "4b", 0.5, 0.5, 0.5], ["F", "24e", 0.28, 0, 0]], "relaxed_in": "r²SCAN+U (U = 2.5 eV on Fe)", "before_relaxation": {"source": "a calculated one from the Materials Cloud three-dimensional crystals database, as copied in the data set Massive Atomic Diversity", "space_group": "Fm-3m", "cell": {"a": 8.787}, "sites": [["K", "4a", 0, 0, 0], ["K", "8c", 0.25, 0.25, 0.25], ["Fe", "4b", 0.5, 0.5, 0.5], ["F", "24e", 0.2794, 0, 0]]}}, "values": {"formation_energy_eV_per_atom": -2.91, "energy_above_hull_meV_per_atom": 34, "band_gap_eV": 4.06, "gap_is_direct": true, "least_direct_gap_eV": 4.06, "density_g_per_cm3": 2.81, "volume_Å3_per_atom": 16.96, "magnetic_order": "antiferromagnetic", "kind_of_order_is_decided_in_this_method": false, "net_moment_μB_per_formula_unit": 0.0, "dimensions_of_bonding": 3, "is_polar": false, "nearest_neighbours_Å": {"Fe–F": 1.93, "K–F": 2.46}, "neighbours": {"K1": "6 F at 2.46 Å [KF₆ octahedron]", "K2": "12 F at 3.12 Å [KF₁₂ cuboctahedron]", "Fe": "6 F at 1.93 Å [FeF₆ octahedron]", "F": "1 Fe at 1.93 Å and 5 K (1 at 2.46 and 4 at 3.12 Å)"}, "shortest_distances_of_other_pairs_Å": {"K–K": 3.8, "K–Fe": 3.8}, "lowest_mixture_of_other_formulas": [{"formula": "K2FeF5", "space_group": "C2/m", "share_of_atoms": 0.8, "formation_energy_eV_per_atom": -2.925, "structure_is_from": "the Materials Project"}, {"formula": "KF", "space_group": "Fm-3m", "share_of_atoms": 0.2, "formation_energy_eV_per_atom": -2.939, "structure_is_from": "the Materials Project"}], "energy_above_that_mixture_meV_per_atom": 17}, "notes_on_the_results": {"notes": ["The lowest orders that were compared lie within 1 meV per magnetic atom of each other, so in this method the crystal would order only below about 10 K, if at all, unless other pairs of spins couple more strongly.", "The crystal lies 34 meV per atom above another structure of this formula, one built by analogy with a form of Na₃FeF₆, in space group P2_1/c. That structure has a formation energy of −2.945 eV per atom and 16.5 Å³ per atom, and is listed with 20 atoms in its primitive cell. On its own mesh of k-points, that structure's gap is 4.0 eV in r²SCAN+U (a full calculation may find another magnetic order, and a gap that differs by about 1 eV).", "The magnetic order is undecided, since the lowest states are too close to rank with confidence.", "The gap depends on the order: in r²SCAN+U and on the same k-points, another state, with a net moment of 5.0 μB per formula unit, has a gap that is 0.13 eV narrower.", "Occupations of the d shells' natural orbitals, out of 1 for each spin, with U = 2.5 eV on Fe: Fe, majority 0.99 × 5 and minority 0.21 × 2, 0.08 × 3."]}, "run_times": {"relaxation_and_ground_state": ["r²SCAN+U single point, 7 runs (spin-polarised): from 5 s (10 atoms, 6×6×6 k-mesh) to 16 s (20 atoms, 32 k-points, light settings) on 4 vCPUs (Intel Xeon), summing to 62 s.", "r²SCAN+U relaxation (10 atoms, 4×4×4 k-mesh, spin-polarised, 5 steps): 5 s on 4 vCPUs (AMD EPYC 9R45).", "r²SCAN+U single point (10 atoms, 4×4×4 k-mesh, light settings): 6 s on 4 vCPUs (Intel Xeon Platinum 8375C).", "r²SCAN+U single point with band energies, 2 runs (20 atoms, 108 k-points, spin-polarised): 10 s (bands at 34 k-points) and 14 s (bands at 40 k-points) on 16 vCPUs.", "Together these used 11 vCPU-minutes."]}}